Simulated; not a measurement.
{"material": "amorphous In₆₄Zn₂₃W₁₃ oxide", "family": "amorphous oxide semiconductors", "design": {"base": "In", "second": "Zn", "second_percent": 23, "third": "W", "third_percent": 13, "fourth": null, "fourth_percent": 0}, "nominal_atomic_percent": {"In": 24.81, "O": 61.24, "W": 5.04, "Zn": 8.91}, "method": "One cell of this glass, which learned potentials quenched from the melt and DFT then relaxed. One cell's values scatter about the glass's. Springs kept the hot anions from pairing. So fast a quench leaves more disorder than a real glass has, and the composition may really crystallise or unmix. VASP then calculated the cells in r²SCAN+rVV10 at one k-point, without spin. A learned potential proposes how the ions follow a strain or a field, and directions in which it slides are pinned. That can leave one cell's modulus a fifth too high. The moduli are Voigt's averages, an upper bound. Neighbours are counted within 1.32 times the cation's usual distance to its three nearest anions, and their means are over the cations. The mean bond length averages each kind of bond's median. The formation energy is from the elements' crystals and molecules, with no correction. The electrons' responses are plain r²SCAN's. The spectrum is of independent electrons on a finer mesh, with the empty bands raised by HSE06's shift. Tauc's line is fitted where α is 30,000 to 200,000 per cm, and no gap is given where it ends well below the cells' lowest transitions. The index is at 633 nm, from ε∞ in a finite field, with that spectrum's dispersion.", "check_against_measurements": {"summary": "Against measurements on dense films and bulk glasses of oxides and oxynitrides, this method's mean error, and its root-mean-square error in a change, were: density 1% low and 5% (45 cases); Young's modulus 18% low and 21% (29 cases); index 1% high and 3% (34 cases); dielectric constant κ 3% low and 37% (76 cases); Tauc gap 13% low and 23% (31 cases, and 1 with no value). Over amorphous materials of all sorts, they were 1% high and 2% for 50 bond lengths, and 1% high and 13% for 53 coordination numbers. No formation energy or thermal conductivity was compared.", "properties": {"density": {"bar": "met", "least_change_taken_as_resolved": "12%"}, "Young's modulus": {"bar": "missed, with an error in a change of 21% (23% among films), against a bar of 11% and 64% for predicting no change", "least_change_taken_as_resolved": "26%"}, "refractive index": {"bar": "missed, with an error in a change of 4.1% among films, against a bar of 3.5% and 19% for predicting no change", "least_change_taken_as_resolved": "7%"}, "dielectric constant κ": {"bar": "missed, with an error in a change of 37% (45% among films), against a bar of 15% and 90% for predicting no change", "least_change_taken_as_resolved": "57%"}, "mean bond length": {"bar": "missed, with an error in a change of 2.7% among films, against a bar of 2% and 22% for predicting no change", "least_change_taken_as_resolved": "4%"}, "mean coordination number": {"bar": "missed, with an error in a change of 13% (15% among films), against a bar of 10% and 69% for predicting no change", "least_change_taken_as_resolved": "17%"}}}, "atoms_in_the_cell": {"In": 24, "O": 60, "W": 5, "Zn": 9}, "density_g_per_cm3": 6.791, "mean_coordination": 5.263, "mean_bond_length_angstrom": 2.09, "formation_energy_ev_per_atom": -1.847, "failures": ["It gave no elastic constants. They came out unstable, which this method's noise can cause."], "structure_from_the_learned_potential": {"cubic_cell_side_angstrom": 10.878, "positions_angstrom": {"In": [[9.976, 4.218, 10.445], [10.627, 7.816, 4.655], [0.318, 7.778, 7.599], [5.609, 2.698, 1.466], [6.344, 7.955, 3.384], [3.779, 8.684, 6.404], [1.718, 5.579, 5.738], [8.993, 1.985, 7.765], [1.1, 10.028, 2.227], [0.265, 6.74, 1.496], [9.078, 10.621, 4.999], [1.589, 0.092, 7.207], [9.05, 5.186, 7.003], [9.233, 1.991, 1.916], [7.12, 10.758, 10.491], [3.204, 7.62, 3.382], [1.181, 3.196, 8.056], [6.885, 2.613, 4.914], [10.747, 0.442, 10.144], [8.885, 7.253, 10.136], [3.649, 0.526, 3.981], [4.072, 3.031, 6.713], [5.981, 0.212, 7.446], [3.685, 5.931, 8.659]], "O": [[4.893, 4.048, 8.451], [3.985, 8.765, 10.368], [5.389, 1.504, 6.013], [8.8, 0.337, 9.286], [4.418, 6.736, 6.893], [1.714, 7.778, 5.984], [10.194, 2.308, 0.106], [2.954, 5.721, 4.177], [10.582, 6.143, 5.944], [10.762, 6.067, 10.53], [10.593, 2.859, 3.372], [5.263, 4.083, 5.322], [7.115, 6.23, 4.372], [8.136, 5.285, 9.914], [2.041, 7.378, 8.931], [2.85, 1.798, 7.903], [7.206, 6.398, 1.649], [3.698, 2.368, 0.382], [3.189, 9.783, 2.521], [5.996, 4.233, 0.069], [7.018, 5.415, 7.519], [2.043, 0.034, 10.324], [7.304, 1.484, 1.084], [9.465, 7.987, 1.053], [6.392, 9.753, 1.319], [0.125, 0.926, 5.478], [8.023, 0.332, 6.756], [4.154, 4.163, 2.022], [0.457, 9.551, 8.769], [1.356, 8.619, 0.497], [9.607, 6.278, 3.297], [3.349, 5.563, 10.759], [1.67, 1.039, 3.18], [10.083, 3.874, 8.332], [4.783, 7.367, 2.004], [5.75, 9.113, 7.167], [3.021, 9.75, 8.152], [7.625, 8.844, 9.411], [5.611, 6.416, 9.597], [8.455, 3.282, 6.147], [1.179, 7.717, 3.032], [10.402, 9.625, 3.649], [2.822, 10.454, 5.593], [4.695, 8.519, 4.506], [10.187, 10.861, 1.317], [2.886, 2.566, 4.727], [7.341, 2.899, 8.84], [1.446, 4.562, 1.744], [9.394, 7.019, 8.151], [8.236, 1.273, 3.765], [1.666, 3.565, 10.1], [9.839, 9.102, 6.321], [5.459, 0.574, 9.405], [0.163, 1.341, 8.143], [5.329, 1.419, 3.184], [7.715, 9.462, 3.649], [0.814, 3.53, 5.787], [9.021, 4.31, 1.616], [2.53, 4.662, 7.413], [7.045, 3.84, 3.154]], "W": [[0.908, 2.203, 4.483], [2.299, 9.03, 9.831], [8.073, 5.36, 2.788], [6.585, 4.467, 9.179], [2.719, 4.04, 0.629]], "Zn": [[9.031, 9.401, 2.158], [8.781, 9.616, 7.95], [3.948, 4.126, 3.889], [3.597, 1.183, 9.695], [6.065, 7.95, 8.597], [4.565, 9.254, 1.251], [5.286, 6.068, 0.672], [5.858, 5.847, 5.936], [6.807, 0.204, 2.743]]}}, "structure_relaxed_by_dft": {"cubic_cell_side_angstrom": 10.85, "positions_angstrom": {"In": [[9.977, 4.204, 10.419], [10.617, 7.805, 4.654], [0.302, 7.753, 7.618], [5.593, 2.69, 1.453], [6.347, 7.947, 3.319], [3.766, 8.654, 6.378], [1.716, 5.57, 5.739], [8.972, 1.977, 7.733], [1.115, 10.017, 2.224], [0.282, 6.72, 1.488], [9.072, 10.605, 4.99], [1.579, 0.115, 7.112], [9.017, 5.169, 6.966], [9.214, 1.987, 1.903], [7.102, 10.73, 10.478], [3.203, 7.604, 3.368], [1.177, 3.169, 8.05], [6.859, 2.61, 4.881], [10.709, 0.413, 10.115], [8.846, 7.233, 10.112], [3.652, 0.551, 3.953], [4.065, 3.032, 6.701], [5.97, 0.233, 7.43], [3.67, 5.9, 8.649]], "O": [[4.861, 4.015, 8.453], [4.022, 8.739, 10.259], [5.366, 1.496, 5.979], [8.76, 0.35, 9.256], [4.378, 6.707, 6.876], [1.7, 7.762, 5.988], [10.176, 2.288, 0.092], [2.937, 5.712, 4.166], [10.544, 6.119, 5.916], [10.729, 6.069, 10.477], [10.559, 2.882, 3.349], [5.264, 4.084, 5.325], [7.107, 6.213, 4.349], [8.124, 5.252, 9.886], [2.025, 7.332, 8.923], [2.845, 1.777, 7.869], [7.213, 6.403, 1.621], [3.668, 2.356, 0.386], [3.204, 9.767, 2.514], [5.977, 4.219, 0.074], [6.984, 5.37, 7.488], [2.04, 0.012, 10.322], [7.289, 1.473, 1.075], [9.478, 7.993, 1.031], [6.378, 9.699, 1.34], [0.142, 0.931, 5.438], [7.997, 0.334, 6.721], [4.108, 4.128, 2.029], [0.391, 9.439, 8.91], [1.431, 8.553, 0.552], [9.591, 6.28, 3.275], [3.345, 5.546, 10.747], [1.682, 1.074, 3.142], [10.053, 3.856, 8.298], [4.763, 7.339, 1.98], [5.7, 9.106, 7.177], [2.91, 9.703, 8.094], [7.588, 8.835, 9.419], [5.605, 6.387, 9.565], [8.44, 3.27, 6.102], [1.18, 7.694, 3.044], [10.405, 9.618, 3.656], [2.832, 10.413, 5.538], [4.72, 8.444, 4.502], [10.17, 10.834, 1.322], [2.882, 2.578, 4.731], [7.314, 2.862, 8.807], [1.411, 4.611, 1.749], [9.321, 7.006, 8.108], [8.228, 1.28, 3.751], [1.63, 3.562, 10.087], [9.874, 9.121, 6.343], [5.435, 0.567, 9.395], [0.164, 1.299, 8.112], [5.338, 1.426, 3.173], [7.723, 9.432, 3.666], [0.795, 3.53, 5.784], [8.994, 4.279, 1.607], [2.516, 4.638, 7.404], [6.996, 3.838, 3.121]], "W": [[0.914, 2.234, 4.455], [2.284, 8.994, 9.814], [8.057, 5.352, 2.78], [6.574, 4.445, 9.146], [2.694, 4.037, 0.652]], "Zn": [[9.025, 9.377, 2.162], [8.76, 9.584, 7.946], [3.962, 4.139, 3.895], [3.577, 1.19, 9.673], [5.995, 7.978, 8.639], [4.536, 9.225, 1.2], [5.293, 6.054, 0.661], [5.839, 5.871, 5.91], [6.808, 0.197, 2.743]]}}, "run_times": ["melt and quench on the learned potential PET-MAD-S 1.6, 6 runs (98 to 103 atoms): 2,505 to 5,281 s each on 16 vCPUs (AMD EPYC, Intel Xeon).", "r²SCAN+rVV10 relaxation in VASP, 6 runs (98 to 103 atoms): 790 to 6,731 s each on 16 vCPUs (AMD EPYC, Intel Xeon).", "r²SCAN response to a field in VASP, 4 runs (98 to 103 atoms): 1,464 to 2,736 s each on 16 vCPUs (AMD EPYC, Intel Xeon).", "r²SCAN+rVV10 force constants in VASP, 4 runs (98 to 103 atoms): 1,362 to 1,615 s each on 16 vCPUs (AMD EPYC).", "r²SCAN+rVV10 elastic constants in VASP, 5 runs (98 to 103 atoms): 1,913 to 2,897 s each on 16 vCPUs (AMD EPYC, Intel Xeon).", "HSE06 levels in VASP, 4 runs (98 to 103 atoms): 224 to 418 s each on 16 vCPUs (AMD EPYC, Intel Xeon).", "r²SCAN optical spectrum in VASP, 4 runs (98 to 103 atoms): 1,275 to 2,647 s each on 16 vCPUs (AMD EPYC, Intel Xeon).", "r²SCAN+rVV10 elastic constants in VASP, with no result: 2,981 s on 16 vCPUs (AMD EPYC)."]}